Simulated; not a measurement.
{"formula": "BiMnO3", "space_group": "C2/c", "property": "phonon spectrum", "method": {"name": "harmonic phonons by finite displacements in r²SCAN+U", "program": "The DFT code for the forces and phonopy 4.13 for the interpolation, with our own scripts for the force constants and sums", "known_error": "In our tests of r²SCAN on magnetic insulators, mostly with a U, the highest optical frequency at Γ, without any longitudinal shift, was typically 1% from the measured one and at worst 35% (17 crystals), and the entropy, which lacks the spins' part, up to 22% too low (4)."}, "notes": ["The force constants are from frozen waves at 6 distinct wavevectors, on a superlattice that is at least 11 Å across.", "The LO–TO splitting is from Born charges and ε∞ found by perturbation theory with PBEsol+U, on the crystal as relaxed in PBEsol+U, with a U of 3.9 eV on Mn, so the longitudinal modes and the highest frequency are less sure than the rest.", "The optical frequencies at Γ are without the shift of the longitudinal modes.", "The sums over the modes are given whether or not the crystal survives to each temperature, and leave out anharmonicity, thermal expansion and the spins' part.", "An instability between the calculated wavevectors could be missed, as could a weak one to a uniform strain.", "The Debye temperature is that of a Debye spectrum with the same mean frequency, and can lie far from the usual one, which rests on the sound waves.", "The dispersion's lines are in the reciprocal axes of the conventional cell, and run from Γ up to the wave that doubles the primitive cell. A point with * is interpolated, which is least sure for the lowest branches, and can make a real mode imaginary. At ζ = 0 the longitudinal modes have their shift for that direction.", "Wavevectors q are in the reciprocal axes of the conventional cell.", "The vibrations are calculated without spin–orbit coupling, which can shift them with such heavy atoms.", "The remaining notes are on the crystal's structure and ground state.", "In our tests on oxides, the gap in r²SCAN with a U missed measured ones by 0.5 eV on average, and was about as often too wide as too narrow.", "r²SCAN+U can choose the wrong magnetic order, or give one to a crystal that really has none."], "structure": {"cell": {"a": 9.582, "b": 5.634, "c": 9.891, "beta": 110.74}, "sites": [["Bi", "8f", 0.1366, 0.2163, 0.626], ["Mn", "4c", 0.25, 0.25, 0], ["Mn", "4e", 0, 0.2131, 0.25], ["O", "8f", 0.0981, 0.173, 0.0813], ["O", "8f", 0.1465, 0.4323, 0.3685], ["O", "8f", 0.147, 0.0455, 0.8358]], "relaxed_in": "r²SCAN+U (U = 1.7 eV on Mn)", "starting_structure": "a calculated one from the Materials Project"}, "values": {"has_imaginary_modes": false, "highest_frequency_cm-1": 607, "optical_frequencies_at_gamma_cm-1": [46, 73, 73, 74, 85, 87, 88, 98, 99, 105, 106, 131, 139, 186, 192, 200, 211, 221, 222, 232, 237, 240, 243, 276, 277, 277, 284, 311, 317, 321, 321, 341, 349, 351, 352, 352, 374, 374, 377, 405, 407, 409, 434, 438, 454, 457, 465, 474, 480, 509, 509, 527, 554, 556, 563, 585, 588], "highest_longitudinal_frequency_at_gamma_cm-1": 607, "frequencies_at_zone_boundary_cm-1": {"q = (1, 0, 0)": [29, 49, 57, 58, 69, 74, 76, 81, 89, 97, 102, 107, 111, 127, 136, 158, 173, 184, 201, 215, 215, 219, 236, 244, 247, 248, 266, 270, 271, 283, 316, 316, 323, 324, 332, 343, 354, 369, 386, 395, 398, 404, 405, 417, 420, 438, 438, 476, 479, 484, 491, 503, 510, 524, 533, 536, 559, 565, 591, 597], "q = (0, 0, 1/2)": [37, 37, 45, 45, 69, 69, 80, 80, 94, 94, 98, 98, 104, 104, 163, 163, 174, 174, 202, 202, 220, 220, 232, 232, 257, 257, 264, 264, 297, 297, 303, 303, 338, 338, 349, 349, 350, 350, 363, 363, 387, 387, 408, 408, 427, 427, 439, 439, 465, 465, 490, 490, 508, 508, 545, 545, 571, 571, 596, 596], "q = (1/2, 1/2, 0)": [54, 58, 63, 66, 70, 75, 77, 90, 91, 96, 104, 117, 140, 150, 152, 160, 169, 184, 186, 203, 209, 219, 224, 232, 240, 242, 252, 267, 278, 280, 302, 314, 316, 340, 344, 350, 357, 383, 383, 393, 400, 404, 412, 418, 424, 435, 453, 458, 470, 472, 499, 506, 510, 535, 543, 544, 556, 558, 587, 588], "q = (1/2, 1/2, 1/2)": [54, 54, 61, 70, 73, 74, 77, 84, 92, 94, 97, 121, 145, 146, 161, 166, 167, 188, 201, 201, 208, 216, 221, 222, 236, 251, 258, 259, 268, 284, 307, 316, 327, 330, 344, 362, 364, 375, 378, 387, 399, 405, 408, 423, 424, 427, 449, 460, 482, 487, 492, 498, 517, 530, 534, 548, 549, 557, 589, 591], "q = (1, 0, 1/2)": [54, 54, 65, 65, 70, 70, 87, 87, 96, 96, 100, 100, 106, 106, 149, 149, 170, 170, 211, 211, 224, 224, 230, 230, 250, 250, 269, 269, 281, 281, 309, 309, 326, 326, 345, 345, 360, 360, 389, 389, 401, 401, 416, 416, 424, 424, 452, 452, 474, 474, 497, 497, 520, 520, 548, 548, 569, 569, 582, 582]}, "dispersion_cm-1": {"(ζ, 0, 0)": {"ζ = 0": [0, 0, 0, 46, 73, 74, 75, 85, 87, 98, 99, 102, 105, 106, 131, 157, 186, 192, 203, 211, 221, 224, 233, 240, 242, 243, 276, 277, 281, 284, 316, 321, 321, 338, 341, 349, 351, 352, 373, 374, 377, 405, 407, 409, 426, 434, 438, 457, 464, 465, 474, 482, 509, 509, 527, 556, 563, 585, 588, 596], "ζ = 1/2*": [40, 45, 50, 61, 72, 77, 78, 86, 91, 94, 96, 98, 106, 116, 152, 162, 164, 173, 197, 216, 222, 224, 235, 236, 245, 251, 266, 271, 280, 287, 302, 317, 322, 327, 341, 341, 362, 365, 374, 390, 396, 400, 409, 414, 426, 427, 438, 456, 467, 476, 491, 495, 516, 520, 527, 544, 571, 576, 579, 598], "ζ = 1": [29, 49, 57, 58, 69, 74, 76, 81, 89, 97, 102, 107, 111, 127, 136, 158, 173, 184, 201, 215, 215, 219, 236, 244, 247, 248, 266, 270, 271, 283, 316, 316, 323, 324, 332, 343, 354, 369, 386, 395, 398, 404, 405, 417, 420, 438, 438, 476, 479, 484, 491, 503, 510, 524, 533, 536, 559, 565, 591, 597]}, "(0, ζ, 0)": {"ζ = 0": [0, 0, 0, 46, 73, 74, 74, 85, 87, 88, 98, 99, 106, 131, 132, 139, 186, 200, 201, 211, 222, 224, 233, 237, 240, 243, 276, 277, 277, 284, 311, 317, 321, 329, 341, 351, 352, 352, 373, 374, 377, 383, 405, 407, 409, 434, 438, 454, 457, 470, 480, 509, 509, 511, 527, 554, 558, 563, 585, 607], "ζ = 1/2*": [52, 60, 62, 72, 73, 76, 77, 78, 90, 101, 101, 113, 137, 140, 153, 170, 176, 182, 192, 195, 209, 221, 226, 233, 237, 243, 259, 261, 277, 285, 312, 315, 321, 321, 346, 357, 362, 370, 373, 388, 399, 405, 420, 422, 430, 433, 450, 462, 463, 472, 491, 505, 527, 531, 537, 549, 553, 560, 581, 589], "ζ = 1": [29, 49, 57, 58, 69, 74, 76, 81, 89, 97, 102, 107, 111, 127, 136, 158, 173, 184, 201, 215, 215, 219, 236, 244, 247, 248, 266, 270, 271, 283, 316, 316, 323, 324, 332, 343, 354, 369, 386, 395, 398, 404, 405, 417, 420, 438, 438, 476, 479, 484, 491, 503, 510, 524, 533, 536, 559, 565, 591, 597]}, "(0, 0, ζ)": {"ζ = 0": [0, 0, 0, 46, 73, 74, 78, 85, 87, 94, 98, 99, 105, 106, 131, 170, 186, 192, 200, 211, 221, 230, 233, 237, 240, 243, 276, 277, 280, 284, 316, 321, 321, 341, 343, 349, 351, 352, 352, 374, 377, 402, 405, 407, 409, 434, 438, 457, 465, 466, 474, 488, 509, 509, 530, 556, 563, 585, 585, 588], "ζ = 1/4*": [20, 24, 43, 47, 60, 73, 74, 85, 93, 94, 99, 99, 104, 107, 140, 171, 181, 184, 200, 209, 223, 225, 226, 236, 246, 251, 270, 271, 289, 291, 309, 311, 331, 339, 348, 349, 350, 351, 355, 370, 381, 393, 406, 407, 424, 433, 436, 443, 466, 467, 485, 487, 507, 511, 535, 553, 566, 577, 589, 595], "ζ = 1/2": [37, 37, 45, 45, 69, 69, 80, 80, 94, 94, 98, 98, 104, 104, 163, 163, 174, 174, 202, 202, 220, 220, 232, 232, 257, 257, 264, 264, 297, 297, 303, 303, 338, 338, 349, 349, 350, 350, 363, 363, 387, 387, 408, 408, 427, 427, 439, 439, 465, 465, 490, 490, 508, 508, 545, 545, 571, 571, 596, 596]}}, "density_of_states": {"bin_width_cm-1": 40, "percent_of_modes": [1, 11, 10, 4, 6, 9, 8, 6, 7, 8, 8, 6, 5, 7, 5, 0]}, "mean_frequency_cm-1": 299, "mean_frequency_by_element_cm-1": {"Bi": 99, "Mn": 274, "O": 374}, "debye_temperature_of_the_mean_frequency_K": 573, "widest_gap_cm-1": 0, "zero_point_energy_meV_per_atom": 55.6, "vibrational_free_energy_meV_per_atom": {"50 K": 55, "100 K": 53, "200 K": 41, "298 K": 21, "600 K": -80, "1000 K": -269}, "vibrational_entropy_J_per_K_mol_atoms": {"50 K": 2.4, "100 K": 7.0, "200 K": 16.0, "298 K": 23.5, "600 K": 39.1, "1000 K": 51.4}, "isochoric_heat_capacity_J_per_K_mol_atoms": {"50 K": 4.3, "100 K": 9.4, "200 K": 16.9, "298 K": 20.4, "600 K": 23.6, "1000 K": 24.5}, "isochoric_specific_heat_at_298_K_J_per_g_K": 0.327, "mean_on_site_force_constant_N_per_m": {"Bi": 179, "Mn": 290, "O": 149}, "rms_displacement_along_one_axis_at_298_K_Å": {"Bi": 0.081, "Mn": 0.068, "O": 0.095}, "rms_displacement_along_one_axis_at_0_K_Å": {"Bi": 0.032, "Mn": 0.038, "O": 0.06}, "rms_displacement_by_axis_at_298_K_Å": {"Bi": {"a": 0.08, "b": 0.078, "c": 0.085}, "Mn": {"a": 0.067, "b": 0.069, "c": 0.068}, "O": {"a": 0.093, "b": 0.091, "c": 0.101}}}, "measured": ["The measured highest Raman-active phonon that isn't an LO mode is 637 cm⁻¹, at 300 K, by Raman spectroscopy, on a single crystal (Toulemonde et al., Physical Review B, 2014).", "A measured frequency includes anharmonicity, which a harmonic one leaves out, and a mode that the measurement doesn't see can lie higher.", "Measured: highest zone-centre phonon 628 cm⁻¹ (monoclinic distorted perovskite, single crystal, 10 K, infrared reflectivity)."], "ground_state": {"method": "r²SCAN+U", "program": "dft", "energy_above_hull_meV_per_atom": 23, "magnetic_order": "ferromagnetic"}, "notes_on_the_results": {"notes": ["The zone's boundary is listed only where a wave doubles the cell. The softest mode there has 69% of its kinetic energy on O and 23% on Bi. O moves furthest.", "The spectrum has no gap wider than 6 cm⁻¹.", "The forces are those of its calculated ferromagnetic order at 0 K."]}, "run_times": {"this_property": ["r²SCAN+U single point, 147 runs (spin-polarised): from 33 s (20 atoms, 240 k-points) to 14 min (40 atoms, 120 k-points) on 16 vCPUs, summing to 9.4 h.", "PBEsol+U single point, 4 runs (20 atoms, spin-polarised): from 10 s (24 k-points, light settings) to 15 s (32 k-points) on 4 vCPUs (Intel Xeon), summing to 50 s.", "PBEsol+U single point, 2 runs (20 atoms, spin-polarised): 19 s (192 k-points) and 29 s (160 k-points) on 16 vCPUs (AMD EPYC).", "PBEsol+U search for the lowest filling of the orbitals, 2 runs (20 atoms, 15 k-points, spin-polarised, light settings): 12 to 13 s each on 4 vCPUs (Intel Xeon).", "PBEsol+U relaxation (20 atoms, 75 k-points, spin-polarised, 7 steps): 14 s on 16 vCPUs (AMD EPYC).", "PBEsol+U single point with band energies, 3 runs (20 atoms, 160 k-points, spin-polarised): from 13 s (bands at 47 k-points) to 38 s (bands at 73 k-points) on 16 vCPUs, summing to 86 s.", "PBEsol+U DFPT permittivity and Born charges with their ground state, 2 runs (20 atoms, spin-polarised): 7.6 min (160 k-points, 1,280-point k-mesh for the field's response in a reduced basis) and 26 min (720 k-points, 2,048-point k-mesh for the field's response in a reduced basis) on 32 vCPUs (AMD EPYC).", "phonopy, phonon spectrum and thermal properties from given force constants (20 atoms): 9 s on 4 vCPUs (AMD EPYC).", "phonopy, phonon density of states from given force constants (20 atoms): 5 s on 4 vCPUs (AMD EPYC).", "phonopy, phonon dispersion from given force constants (20 atoms): 2 s on 4 vCPUs (Intel Xeon).", "Together these used 170 vCPU-hours."]}}